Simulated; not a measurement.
{"formula": "KHfSe2F", "space_group": "P2_1/m", "property": "spin–orbit splittings at the band edges", "method": {"name": "r²SCAN with spin–orbit coupling", "program": "dft", "known_error": "In our tests on 11 semiconductors with no atom heavier than tellurium, r²SCAN's split-off energies were typically 5% under the measured ones (in Carrier and Wei, arXiv:cond-mat/0403409), while its gaps are usually too narrow, and its spin splittings have had only one test against measurement (Sakano et al., arXiv:1205.3005)."}, "notes": ["The bands, and so the gap, were made self-consistent with spin–orbit coupling, with no atom moved.", "The crystal has an inversion, which with time reversal keeps every level twofold, so no band's spins are split.", "The remaining notes are on the crystal's structure and ground state.", "The gap in r²SCAN+rVV10 is typically 20 to 30% too narrow, by our tests."], "structure": {"cell": {"a": 7.531, "b": 3.839, "c": 8.899, "beta": 107.91}, "sites": [["K", "2e", 0.1899, 0.25, 0.3023], ["Hf", "2e", 0.3234, 0.25, 0.8206], ["Se", "2e", 0.655, 0.25, 0.3732], ["Se", "2e", 0.6987, 0.25, 0.9681], ["F", "2e", 0.0479, 0.25, 0.752]], "relaxed_in": "r²SCAN+rVV10", "starting_structure": "a guess, made by putting other elements into another crystal's structure, and relaxing or resizing it with learned potentials"}, "values": {"r²SCAN_gap_without_the_coupling_eV": 1.66, "r²SCAN_gap_with_the_coupling_eV": 1.59, "valence_top_at": "Γ", "conduction_bottom_at": "Γ", "valence_spin_splitting_meV": 0, "valence_spin_splitting_coefficient_α_eV_Å": 0, "conduction_spin_splitting_meV": 0, "conduction_spin_splitting_coefficient_α_eV_Å": 0}, "ground_state": {"method": "r²SCAN+rVV10", "program": "dft", "energy_above_hull_meV_per_atom": 0, "magnetic_order": "none"}, "notes_on_the_results": {"notes": ["Without the coupling, neither edge is a threefold level that lies clear of the other bands, so no split-off energy is given."]}, "run_times": {"this_property": ["r²SCAN single point, 2 runs (10 atoms): 5 s (36 k-points) and 12 s (160 k-points) on 4 vCPUs (AMD EPYC).", "r²SCAN single point with band energies (10 atoms, 36 k-points, bands at 108 k-points): 12 s on 16 vCPUs (AMD EPYC).", "r²SCAN single point with band energies (10 atoms, 36 k-points, bands at 22 k-points): 7 s on 4 vCPUs (AMD EPYC).", "r²SCAN+SOC single point with band energies (10 atoms, 36 k-points, with a search for the band edges over many further k-points): 14 s on 16 vCPUs (AMD EPYC).", "Together these used 8.5 vCPU-minutes."]}}